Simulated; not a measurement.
{"formula": "Li3Ni(PO4)2", "space_group": "C2/m", "property": "plasma frequency and Fermi velocity", "method": {"name": "r²SCAN+U (U = 2.4 eV on Ni)", "program": "The DFT code and BoltzTraP2 26.3.1", "known_error": "In our tests on 28 metals, its plasma frequencies missed the measured ones by 13% in the median and were mostly too high, most of all in the magnets Fe and FeSn, at 1.7 and 2.6 times the measured."}, "notes": ["BoltzTraP2 interpolated the bands from 1150 irreducible k-points. The sums over the Fermi surface are at 300 K, without spin–orbit coupling. The plasma frequency is Drude's, unscreened. All electrons are taken to have one mean free path λ, which isn't calculated. Correlations that make electrons heavier are left out.", "These figures depend on the U, and this method can leave a real Mott insulator metallic.", "These are the figures of the magnetic order that is given, and can change much with that order.", "The remaining notes are on the crystal's structure and ground state.", "r²SCAN+U can choose the wrong magnetic order, or give one to a crystal that really has none."], "caution": "The crystal's structure or ground state is in some doubt; see the notes after the results.", "structure": {"cell": {"a": 8.039, "b": 5.364, "c": 6.163, "beta": 90.02}, "sites": [["Li", "2a", 0, 0, 0], ["Li", "4i", 0.3236, 0, 0.765], ["Ni", "2c", 0, 0, 0.5], ["P", "4i", 0.3531, 0, 0.2623], ["O", "4i", 0.2425, 0, 0.4658], ["O", "4i", 0.2489, 0, 0.0578], ["O", "8j", 0.0305, 0.2683, 0.7348]], "relaxed_in": "r²SCAN+U (U = 2.4 eV on Ni)", "starting_structure": "a calculated one from the Alexandria database"}, "values": {"plasma_frequency_eV": 1.37, "rms_fermi_velocity_1e5_m_per_s": 1.95, "resistivity_times_mean_free_path_1e-16_ohm_m2": 53.4, "lowest_plasma_frequency_eV": 0.6, "highest_plasma_frequency_eV": 1.74, "resistivity_times_mean_free_path_along_best_axis_1e-16_ohm_m2": 34.2, "resistivity_times_mean_free_path_along_worst_axis_1e-16_ohm_m2": 237, "spin_polarisation_of_current_percent": 100}, "ground_state": {"method": "r²SCAN+U", "program": "dft", "energy_above_hull_meV_per_atom": 75, "magnetic_order": "ferromagnetic"}, "notes_on_the_results": {"notes": ["The plasma frequency is 1.74 eV along b, 1.50 at 13° from the normal to the bc plane and 0.60 at 13° from c, with a root mean square of 1.37.", "The resistivity times λ is 34.2 × 10⁻¹⁶ Ω m² along b, 44.1 at 14° from the normal to the bc plane and 237 at 14° from c, with a harmonic mean of 53.4.", "The mean plasma frequency is 1.37 eV for the majority spin and 0.04 eV for the minority spin, which add in squares. In these sums the two spins have 0.18 and 0.00 states per eV and atom. With one relaxation time, the current's spin polarisation is 100%, in favour of the majority spin.", "The remaining notes are on the crystal's structure and ground state.", "The ground state's Fermi level lies about 0.5 eV below a gap of about 3.1 eV, with 1 hole between them for every 14 atoms.", "The crystal comes out as a metal with its U, which suits insulators: a U favours moments, and an order of charges or orbitals that would open a gap can be missed."]}, "run_times": {"this_property": ["r²SCAN+U single point with band energies, 6 runs (14 atoms, 648 k-points, spin-polarised): from 29 s (bands at 575 k-points) to 67 s (bands at 404 k-points) on 16 vCPUs (Intel Xeon), summing to 4.5 min.", "BoltzTraP2, band interpolation and Boltzmann transport, 3 runs (14 atoms, 7 bands): from 4 s (404 irreducible k-points) to 10 s (1,150 irreducible k-points) on 4 vCPUs (AMD EPYC), summing to 19 s.", "Together these used 74 vCPU-minutes."]}}